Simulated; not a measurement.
{"formula": "Zn4MnO5", "space_group": "P3m1", "property": "effective masses", "method": {"name": "r²SCAN+U without spin–orbit coupling or phonons, as the bare bands' conductivity masses, averaged over each edge's carriers at 300 K", "program": "The DFT code and BoltzTraP2 26.3.1"}, "notes": ["A carrier's mass is the harmonic mean over directions.", "The distance to the next band is the least at one k-point, among the states within 0.1 eV of the edge.", "The masses are averaged over magnetic domains.", "The moments are held in their order, which a real crystal may have lost at 300 K. Another order, even of nearly the same energy, can halve or double a heavy mass.", "Values are capped at 50 mₑ. A heavier mass is only rough, and the interpolation's noise can make it far too light.", "The magnetic cell is 4 times as large as the crystal's primitive cell. That folds the bands, so the next band can be the same one, brought from another wavevector.", "These masses can depend strongly on the U, and with the same U two codes differed by a quarter in one of our tests. Real carriers in such a crystal may hop as small polarons, which are left out.", "The remaining notes are on the crystal's structure and ground state.", "A non-collinear magnetic order, of which none was calculated, may be lower.", "In our tests on oxides of divalent Mn or Ni, the gap in r²SCAN with a U was mostly too narrow, by up to 1.8 eV.", "r²SCAN+U can choose the wrong magnetic order, or give one to a crystal that really has none."], "caution": "Some of these results are doubtful; see the notes after them.", "values": {"electron_mass_mₑ": 0.24, "electron_masses_by_direction_mₑ": {"in the ab plane": 0.23, "along c": 0.28}, "electron_density_of_states_mass_mₑ": 0.23, "effective_density_of_conduction_states_at_300_K_per_cm3": 2.8e+18, "distance_to_the_next_conduction_band_of_its_spin_eV": 0.34, "hole_mass_mₑ": 11, "hole_masses_by_direction_mₑ": {"in the ab plane": 7.2, "along c": "over 50"}, "hole_density_of_states_mass_mₑ": 5.1, "effective_density_of_valence_states_at_300_K_per_cm3": 2.9e+20, "distance_to_the_next_valence_band_of_its_spin_eV": 0.15}, "structure": {"cell": {"a": 3.252, "c": 26.411}, "sites": [["Zn", "1a", 0, 0, 0], ["Zn", "1a", 0, 0, 0.1965], ["Zn", "1a", 0, 0, 0.3929], ["Zn", "1a", 0, 0, 0.5893], ["Zn", "1a", 0, 0, 0.7946], ["Zn", "1b", "1/3", "2/3", 0.0982], ["Zn", "1b", "1/3", "2/3", 0.2947], ["Zn", "1b", "1/3", "2/3", 0.4912], ["Mn", "1b", "1/3", "2/3", 0.6917], ["Mn", "1b", "1/3", "2/3", 0.897], ["O", "1a", 0, 0, 0.1216], ["O", "1a", 0, 0, 0.3181], ["O", "1a", 0, 0, 0.5145], ["O", "1a", 0, 0, 0.7201], ["O", "1a", 0, 0, 0.9254], ["O", "1b", "1/3", "2/3", 0.0234], ["O", "1b", "1/3", "2/3", 0.2199], ["O", "1b", "1/3", "2/3", 0.4163], ["O", "1b", "1/3", "2/3", 0.6131], ["O", "1b", "1/3", "2/3", 0.8184]], "relaxed_in": "r²SCAN+U (U = 1.7 eV on Mn)", "starting_structure": "a calculated one from the Materials Project"}, "ground_state": {"method": "r²SCAN+U", "program": "dft", "energy_above_hull_meV_per_atom": 8, "magnetic_order": "antiferromagnetic"}, "notes_on_the_results": {"notes": ["Holes: 7.22 mₑ in the ab plane and over 13000 along c, with a harmonic mean of 10.8. Their density-of-states mass, with all bands and valleys, is 5.09 mₑ. At the edge's own wavevector, the next band of its spin lies 0.17 eV lower. Among the states within 0.1 eV of the edge, that vertical distance falls to about 0.15 eV.", "The gap of these bands, 0.50 eV, is well under HSE06's, 1.45, so a light band's mass is probably too light.", "The real crystal may be a metal, without these band edges.", "The remaining notes are on the crystal's structure and ground state.", "In its magnetic order, a distortion shifts atoms by up to 0.05 Å, which is averaged out in the structure that is given."], "on_the_method": {"known_error": "We have no test on magnets or on bands as narrow as its holes', whose masses depend strongly on the functional and the U, and whose real carriers often hop as small polarons."}}, "run_times": {"this_property": ["r²SCAN+U single point with band energies, 9 runs (80 atoms, 72 k-points, spin-polarised): from 3.0 min (bands at 1 k-point) to 16 min (bands at 154 k-points) on 16 vCPUs (AMD EPYC), summing to 1.8 h.", "BoltzTraP2, band interpolation and Boltzmann transport (80 atoms, 14 bands, 454 irreducible k-points): 8 s on 4 vCPUs (AMD EPYC).", "Together these used 28 vCPU-hours."]}}